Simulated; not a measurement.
{"formula": "C12H8S4", "space_group": "P-1", "property": "spin–orbit splittings at the band edges", "method": {"name": "r²SCAN with spin–orbit coupling", "program": "dft", "known_error": "In our tests on 11 semiconductors with no atom heavier than tellurium, r²SCAN's split-off energies were typically 5% under the measured ones (in Carrier and Wei, arXiv:cond-mat/0403409), while its gaps are usually too narrow, and its spin splittings have had only one test against measurement (Sakano et al., arXiv:1205.3005)."}, "notes": ["The bands, and so the gap, were made self-consistent with spin–orbit coupling, with no atom moved.", "The crystal has an inversion, which with time reversal keeps every level twofold, so no band's spins are split.", "Coordinates of k are in the reciprocal axes of the conventional cell.", "The remaining notes are on the crystal's structure and ground state.", "In a crystal of molecules, the gap in r²SCAN+rVV10 was typically 35 to 45% narrower than by G₀W₀ in our tests."], "values": {"r²SCAN_gap_without_the_coupling_eV": 2.34, "r²SCAN_gap_with_the_coupling_eV": 2.34, "valence_top_at": "Γ", "conduction_bottom_at": "zone-boundary point k = (0.5, 0, 0)", "valence_spin_splitting_meV": 0, "valence_spin_splitting_coefficient_α_eV_Å": 0, "conduction_spin_splitting_meV": 0, "conduction_spin_splitting_coefficient_α_eV_Å": 0}, "structure": {"cell": {"a": 6.984, "b": 7.218, "c": 7.171, "alpha": 113.6, "beta": 95.82, "gamma": 116.98}, "sites": [["C", "2i", 0.0437, 0.1347, 0.3277], ["C", "2i", 0.0969, 0.3129, 0.5354], ["C", "2i", 0.1967, 0.065, 0.282], ["C", "2i", 0.3021, 0.4222, 0.6993], ["C", "2i", 0.3997, 0.1696, 0.4447], ["C", "2i", 0.4541, 0.3468, 0.6548], ["H", "2i", 0.0211, 0.6315, 0.4257], ["H", "2i", 0.1183, 0.9521, 0.7972], ["H", "2i", 0.1569, 0.9258, 0.1209], ["H", "2i", 0.5183, 0.1135, 0.4101], ["S", "2i", 0.28, 0.5261, 0.1513], ["S", "2i", 0.3668, 0.6675, 0.9499]], "relaxed_in": "r²SCAN+rVV10", "starting_structure": "a measured one from the Crystallography Open Database"}, "ground_state": {"method": "r²SCAN+rVV10", "program": "dft", "energy_above_hull_meV_per_atom": 177, "magnetic_order": "none"}, "notes_on_the_results": {"notes": ["Without the coupling, neither edge is a threefold level that lies clear of the other bands, so no split-off energy is given."]}, "run_times": {"this_property": ["r²SCAN single point, 2 runs (24 atoms): 5 s (48 k-points) and 9 s (150 k-points) on 16 vCPUs (AMD EPYC).", "r²SCAN single point with band energies, 2 runs (24 atoms, 48 k-points): 7 s (bands at 29 k-points) and 9 s (bands at 113 k-points) on 16 vCPUs (AMD EPYC).", "r²SCAN+SOC single point with band energies (24 atoms, 48 k-points, with a search for the band edges over many further k-points): 16 s on 16 vCPUs (AMD EPYC).", "Together these used 12 vCPU-minutes."]}}